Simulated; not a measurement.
{"formula": "In5P3S3", "space_group": "Pmm2", "property": "Bader charges", "method": {"name": "r²SCAN+rVV10, with Bader's analysis of the density", "program": "our DFT code", "known_error": "In our tests on over 100 crystals, our DFT code's and VASP's mean charges of an element differed by 0.01 e in the median, and by about 0.3 e at most, in perchlorates, where our DFT code's match a calculation with all the electrons."}, "notes": ["Sites are numbered by element in the order of the structure's list, and are given only where an element's atoms differ by 0.05 e or more.", "A Bader charge is not an oxidation state: in a salt it's usually smaller, and in an alloy it also counts how the atoms share the space.", "Our own script averages the atoms' charges, and gives any maximum of the density on a bond between two like atoms of a non-metal or metalloid to those atoms.", "The remaining notes are on the crystal's structure and ground state.", "The gap in r²SCAN+rVV10 is typically 20 to 30% too narrow, by our tests."], "values": {"mean_charges_e": {"In": 1.11, "P": -0.96, "S": -0.89}, "charges_of_unlike_sites_e": {"In1": 0.96, "In2": 1.24, "In3": 1.05}, "mean_basin_volumes_Å3": {"In": 20.4, "P": 29.2, "S": 33.0}}, "structure": {"cell": {"a": 4.084, "b": 12.206, "c": 5.789}, "sites": [["In", "1a", 0, 0, 0], ["In", "2g", 0, 0.3456, 0.0117], ["In", "2h", 0.5, 0.1722, 0.5046], ["P", "1c", 0.5, 0, 0.2577], ["P", "2g", 0, 0.174, 0.761], ["S", "1b", 0, 0.5, 0.7552], ["S", "2h", 0.5, 0.3451, 0.2736]], "relaxed_in": "r²SCAN+rVV10", "starting_structure": "a calculated one, made by putting other elements into a structure from the Materials Project or the Crystallography Open Database and relaxing it with the learned potential PET-OMat"}, "ground_state": {"method": "r²SCAN+rVV10", "program": "our DFT code", "energy_above_hull_meV_per_atom": 42, "magnetic_order": "none"}, "run_times": {"this_property": ["Our DFT code, r²SCAN+rVV10 single point with Bader charges (11 atoms, 140 k-points): 37 s on 4 vCPUs (AMD EPYC)."]}}